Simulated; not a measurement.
{"formula": "Ba2InO3F", "space_group": "P4/nmm", "property": "point defect", "of": {"defect": "Mg on In's site"}, "method": {"name": "HSE06 supercell at one k-point, with the atoms held where r²SCAN left them after a search in PBEsol, and corrected for its size", "program": "VASP 6.6.1, with our DFT code for the band gap and the permittivities, and pydefect 0.10.1 for the correction", "known_error": "Only two deep acceptors' levels were checked, which were 0.06 and 0.13 eV deeper than measured; it binds localised holes less deeply than our study in r²SCAN, by up to 2 eV in the widest gaps."}, "notes": ["Charges from +1 to −1 were calculated, in a supercell of 112 atoms whose images lie 11.8 Å apart. There, at one mean-value k-point, away from Γ, VASP relaxed eight defect structures with PBEsol, and then, with r²SCAN, the best at each charge that the defect held. A relaxation stops, often at its first step in the second functional, once it is predicted to gain under 4 meV more in the first or 8 meV in the second, and that gain is counted. One that runs out of steps may have up to 50 meV left. The size correction (after Kumagai and Oba) uses a static permittivity of 15 to 23 by axis.", "Only the nearest neighbours are listed, so longer bonds may be left out.", "The remaining notes are on the crystal's structure and ground state.", "The gap in r²SCAN is typically 20 to 30% too narrow, by our tests."], "caution": "Some of these results are doubtful; see the notes after them.", "values": {"host_band_gap_eV": 3.62, "stable_charges": [0, -1], "further_charges_may_be_stable": true, "transition_levels": [{"charges": "0/-1", "above_valence_band_eV": null, "below_conduction_band_eV": null}]}, "structure": {"origin_choice": 2, "cell": {"a": 4.178, "c": 13.923}, "sites": [["Ba", "2c", 0.25, 0.25, 0.1021], ["Ba", "2c", 0.25, 0.25, 0.3801], ["In", "2c", 0.25, 0.25, 0.7663], ["O", "2c", 0.25, 0.25, 0.9179], ["O", "4f", 0.75, 0.25, 0.2591], ["F", "2c", 0.25, 0.25, 0.5743]], "relaxed_in": "r²SCAN", "starting_structure": "a calculated one from the Materials Project"}, "ground_state": {"method": "r²SCAN", "program": "our DFT code", "energy_above_hull_meV_per_atom": 0, "magnetic_order": "none"}, "notes_on_the_results": {"notes": ["VASP then ran HSE06 on two of the defect's structures and on the perfect cell, with the atoms held. Those are the states that were stable in r²SCAN or might become so, and the hybrid hasn't tested any other charge. The valence-band top is the perfect cell's highest level, moved by r²SCAN's step from its k-point to the true top, and the gap of 3.6 eV is HSE06's by our DFT code.", "As the Fermi level rises through the gap, the defect's charge goes from 0 to −1. (0/−1) isn't settled: at a charge of 0, the study in r²SCAN, with self-interaction taken out, traps its hole, and the hybrid binds it less than that study does, and by under 0.6 eV if at all, on a structure from that study. It isn't known whether the defect can turn positive.", "Counting from the valence-band top, the study from r²SCAN's energies, in the same gap, has (0/−1) at 0.75 eV. That study's energy at a charge of 0 isn't plain r²SCAN's, whose self-interaction tends to spread a carrier. The trapped hole's energy is taken from its orbital, as calculated in the same structure without that carrier.", "At a charge of −1, it has 5 O at 2.03 to 2.07 Å, where In had 5 O at 2.12 Å.", "With self-interaction taken out, the study in r²SCAN traps a hole 0.75 eV from the valence-band top, at a charge of 0. Methods can differ by half an eV or more on such a carrier, even on one structure.", "These further numbers aren't settled. A state at a charge of 0 isn't counted, since a carrier is bound less than in r²SCAN with its self-interaction taken out. If it is counted, then by HSE06's own states, at 0 and −1, (0/−1) lies 0.25 eV above the valence-band top.", "No starting structure put a second hole into the first one's distortion, so a state with two may lie lower than any here, which would deepen its level or add one.", "HSE06 often makes so wide a gap too narrow, by a few tenths of an eV or, in the widest, by over 2 eV, so levels may lie further from one edge or both than is given, and one just inside the true gap may be missed."]}, "run_times": {"this_property": ["Our DFT code, r²SCAN single point (14 atoms, 36 k-points): 6 s on 4 vCPUs (AMD EPYC).", "Our DFT code, HSE06 single point with band energies (14 atoms, 36 k-points, bands at 1 k-point): 43 s on 16 vCPUs (AMD EPYC).", "Our DFT code, r²SCAN single point with band energies (14 atoms, 147 k-points, bands at 4 k-points): 11 s on 4 vCPUs (AMD EPYC).", "Our DFT code, r²SCAN DFPT Γ-point phonons, permittivity and Born charges with their ground state (14 atoms, 36 k-points, further k-points of its own for the field's response): 23 s on 16 vCPUs (AMD EPYC).", "pydefect, finite-size charge corrections, 19 runs: 2 to 4 s each on 4 vCPUs (AMD EPYC), summing to 51 s.", "Its runs, timed or not, include those on the perfect crystal, and the semilocal search for the defect's structures."]}}